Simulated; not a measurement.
{"formula": "CaLaFeCrO6", "space_group": "Pc", "property": "relaxed structure and formation energy", "method": {"name": "r²SCAN+U (U = 2.5 eV on Fe and 1 eV on Cr)", "program": "dft", "known_error": "On oxides and halides with a U in our tests, it missed measured formation enthalpies by 0.03 eV per atom and volumes by 1% on average. Its competing phases and elements may have used any of our builds. Put on one zero, their energies agreed within 0.13 meV per atom in nine of ten, but about one magnetic run in fifty ended in another state."}, "notes": ["A learned potential took the relaxation's first steps, and DFT finished it. No distortion of lower symmetry was looked for, except any that an order of spins or orbitals brings, so the crystal may be unstable against one.", "The hull is built from a list of measured and predicted phases of these elements, in the same method. Most of those were relaxed by a learned potential and then loosely by DFT, which in a few left the potential's cell as it was.", "The energies of the metals with a U, and of O₂, F₂ and Cl₂, each have a shift that is fitted to measured formation enthalpies.", "A label such as O1 counts that element's sites, in the structure's order.", "The formation energy is relative to fcc Ca, double hcp La, Fe's fitted energy, Cr's fitted energy and O₂'s fitted energy.", "Our list of phases has no other structure of this formula, so none was compared.", "The relaxed crystal is itself among the listed phases, one from the Materials Project.", "Its gap is called direct or indirect in the zone of the magnetic cell, which is twice as large as the crystal's primitive cell and folds its bands.", "In our tests on oxides, the gap in r²SCAN with a U missed measured ones by 0.5 eV on average, and was about as often too wide as too narrow.", "r²SCAN+U can choose the wrong magnetic order, or give one to a crystal that really has none."], "caution": "Some of these results are doubtful; see the notes after them.", "values": {"formation_energy_eV_per_atom": -2.737, "energy_above_hull_meV_per_atom": 30, "band_gap_eV": 0.92, "gap_is_direct": false, "least_direct_gap_eV": 0.94, "density_g_per_cm3": 5.59, "volume_Å3_per_atom": 11.38, "magnetic_order": "antiferromagnetic", "kind_of_order_is_decided_in_this_method": true, "net_moment_μB_per_formula_unit": 0.0, "dimensions_of_bonding": 3, "is_polar": true, "nearest_neighbours_Å": {"Cr–O": 1.88, "Fe–O": 1.98, "Ca–O": 2.38, "La–O": 2.41}, "neighbours": {"Ca": "10 O (8 at 2.38 to 2.71 and 2 at 3.05 to 3.10 Å) [2 more O at 3.26 to 3.27 Å]", "La": "12 O at 2.41 to 3.17 Å [distorted LaO₁₂ cuboctahedron]", "Fe": "6 O (2 at 1.98, 1 at 1.99 and 3 at 2.03 Å) [FeO₆ octahedron]", "Cr": "6 O at 1.88 to 1.96 Å [CrO₆ octahedron]", "O1 and O3": "1 Cr at 1.90 to 1.95 Å, 1 Fe at 1.98 to 2.03 Å (Cr–O–Fe 158 to 160°), 1 La at 2.41 to 2.44 Å and 2 Ca at 2.55 to 2.71 Å", "O2 and O6": "1 Cr at 1.92 to 1.96 Å, 1 Fe at 1.98 to 2.03 Å (Cr–O–Fe 155 to 156°), 1 Ca at 2.39 to 2.40 Å and 2 La at 2.62 to 2.74 Å", "O4": "1 Cr at 1.88 Å, 1 Fe at 2.03 Å (Cr–O–Fe 155°), 1 Ca at 2.38 Å and 2 La at 2.57 and 2.97 Å", "O5": "1 Cr at 1.90 Å, 1 Fe at 1.99 Å (Cr–O–Fe 159°), 1 La at 2.42 Å and 2 Ca at 2.48 and 3.05 Å"}, "shortest_distances_of_other_pairs_Å": {"Ca–Cr": 3.17, "Ca–Fe": 3.17, "La–Fe": 3.21, "La–Cr": 3.22, "Ca–La": 3.75, "Fe–Cr": 3.82}, "lowest_mixture_of_other_formulas": [{"formula": "LaCrO3", "space_group": "Pnma", "share_of_atoms": 0.333, "formation_energy_eV_per_atom": -3.199, "structure_is_from": "the Materials Project"}, {"formula": "Ca2Fe2O5", "space_group": "Pnma", "share_of_atoms": 0.3, "formation_energy_eV_per_atom": -2.452, "structure_is_from": "the Materials Project"}, {"formula": "CaCrO4", "space_group": "I4_1/amd", "share_of_atoms": 0.2, "formation_energy_eV_per_atom": -2.456, "structure_is_from": "the Materials Project"}, {"formula": "LaFeO3", "space_group": "Pnma", "share_of_atoms": 0.167, "formation_energy_eV_per_atom": -2.848, "structure_is_from": "the Materials Project"}], "energy_above_that_mixture_meV_per_atom": 30}, "structure": {"cell": {"a": 5.451, "b": 5.467, "c": 9.368, "beta": 125.39}, "sites": [["Ca", "2a", 0, 0.2116, 0], ["La", "2a", 0.4827, 0.276, 0.4988], ["Fe", "2a", 0.2385, 0.252, 0.7492], ["Cr", "2a", 0.739, 0.249, 0.2488], ["O", "2a", 0.0549, 0.0301, 0.2865], ["O", "2a", 0.4151, 0.4623, 0.2087], ["O", "2a", 0.4957, 0.0224, 0.7173], ["O", "2a", 0.575, 0.2616, 0.0086], ["O", "2a", 0.9188, 0.2358, 0.4933], ["O", "2a", 0.9873, 0.4737, 0.7909]], "relaxed_in": "r²SCAN+U (U = 2.5 eV on Fe and 1 eV on Cr)", "before_relaxation": {"source": "a calculated one from the Materials Project", "space_group": "Pc", "cell": {"a": 5.507, "b": 5.529, "c": 9.455, "beta": 125.37}, "sites": [["Ca", "2a", 0, 0.2125, 0], ["La", "2a", 0.4781, 0.2784, 0.4981], ["Fe", "2a", 0.2377, 0.2503, 0.7497], ["Cr", "2a", 0.7369, 0.2495, 0.2485], ["O", "2a", 0.0589, 0.0295, 0.2913], ["O", "2a", 0.4105, 0.4662, 0.2054], ["O", "2a", 0.4861, 0.0227, 0.711], ["O", "2a", 0.5758, 0.2636, 0.0065], ["O", "2a", 0.9091, 0.2329, 0.4935], ["O", "2a", 0.9888, 0.474, 0.792]]}}, "notes_on_the_results": {"notes": ["Through its 10 O, Ca shares faces with 5 La, 2 Fe and 2 Cr, edges with 1 La, 2 Fe and 2 Cr, and corners with 8 Ca. Through its 12 O, La shares faces with 5 Ca, 4 Fe and 4 Cr, an edge with 1 Ca, and corners with 12 La. Through its 6 O, Fe shares faces with 2 Ca and 4 La, edges with 2 Ca, and corners with 6 Cr. Through its 6 O, Cr shares faces with 2 Ca and 4 La, edges with 2 Ca, and corners with 6 Fe.", "Occupations of the d shells' natural orbitals, out of 1 for each spin, with U = 1 eV on Cr and 2.5 eV on Fe: Fe, majority 1.00 × 3, 0.98 × 2 and minority 0.26, 0.24, 0.12, 0.11 × 2; Cr, majority 0.98, 0.97, 0.44, 0.35, 0.34 and minority 0.33, 0.32, 0.21, 0.15 × 2.", "The electrons with a U may settle in several states, and this is the lowest that a search found in this cell."]}, "run_times": {"relaxation_and_ground_state": ["The learned potential PET-OMat, first guess at the structure, which DFT may not use (20 atoms): 29 s on 4 vCPUs (AMD EPYC).", "r²SCAN+U single point, 12 runs: from 31 s (20 atoms, 90 k-points, light settings) to 74 s (20 atoms, 36 k-points, spin-polarised) on 4 vCPUs (AMD EPYC), summing to 10 min.", "r²SCAN+U single point, 28 runs (spin-polarised): from 18 s (20 atoms, 96 k-points, light settings) to 2.4 min (40 atoms, 96 k-points) on 16 vCPUs (AMD EPYC), summing to 21 min.", "r²SCAN+U search for the lowest filling of the orbitals, 3 runs (spin-polarised, light settings): from 73 s (40 atoms, 9 k-points) to 4.6 min (20 atoms, 12 k-points) on 4 vCPUs (AMD EPYC), summing to 10 min.", "r²SCAN+U relaxation, 7 runs (spin-polarised): from 51 s (20 atoms, 90 k-points, 8 steps) to 7.1 min (20 atoms, 200 k-points, 16 steps) on 16 vCPUs (AMD EPYC), summing to 15 min.", "r²SCAN+U single point with band energies, 3 runs (40 atoms, 96 k-points, spin-polarised): from 2.3 min (bands at 44 k-points) to 3.5 min (bands at 107 k-points) on 16 vCPUs (AMD EPYC), summing to 9.3 min.", "Together these used 13 vCPU-hours."]}}